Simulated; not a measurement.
{"formula": "RbCrW2O8", "space_group": "P-3m1", "property": "relaxed structure and formation energy", "method": {"name": "r²SCAN+U (U = 1 eV on Cr and 3 eV on W)", "program": "dft", "known_error": "On oxides and halides with a U in our tests, it missed measured formation enthalpies by 0.03 eV per atom and volumes by 1% on average. Its competing phases and elements may have used any of our builds. Put on one zero, their energies agreed within 0.13 meV per atom in nine of ten, but about one magnetic run in fifty ended in another state."}, "notes": ["The values with spin–orbit coupling rest on a further run, with no atom moved and the spins started along c. All the others leave it out.", "The hull is built from a list of measured and predicted phases of these elements, in the same method. Most of those were relaxed by a learned potential and then loosely by DFT, which in a few left the potential's cell as it was.", "The energies of the metals with a U, and of O₂, F₂ and Cl₂, each have a shift that is fitted to measured formation enthalpies.", "A label such as O1 counts that element's sites, in the structure's order.", "The formation energy is relative to bcc Rb, Cr's fitted energy, W's fitted energy and O₂'s fitted energy.", "Our list of phases has no other structure of this formula, so none was compared.", "Its gap is called direct or indirect in the zone of the magnetic cell, which is twice as large as the crystal's primitive cell and folds its bands.", "The formation energy isn't corrected for spin–orbit coupling.", "In our tests on oxides, the gap in r²SCAN with a U missed measured ones by 0.5 eV on average, and was about as often too wide as too narrow.", "r²SCAN+U can choose the wrong magnetic order, or give one to a crystal that really has none."], "structure": {"cell": {"a": 5.687, "c": 7.431}, "sites": [["Rb", "1a", 0, 0, 0], ["Cr", "1b", 0, 0, 0.5], ["W", "2d", "1/3", "2/3", 0.2705], ["O", "2d", "1/3", "2/3", 0.0362], ["O", "6i", 0.1608, 0.8392, 0.3446]], "relaxed_in": "r²SCAN+U (U = 1 eV on Cr and 3 eV on W)", "before_relaxation": {"source": "a calculated one from the Open Quantum Materials Database", "space_group": "P-3m1", "cell": {"a": 5.686, "c": 7.187}, "sites": [["Rb", "1a", 0, 0, 0], ["Cr", "1b", 0, 0, 0.5], ["W", "2d", "1/3", "2/3", 0.2573], ["O", "2d", "1/3", "2/3", 0.012], ["O", "6i", 0.1604, 0.8396, 0.3371]]}}, "values": {"formation_energy_eV_per_atom": -2.269, "energy_above_hull_meV_per_atom": 34, "band_gap_eV": 3.37, "gap_is_direct": false, "least_direct_gap_eV": 3.5, "density_g_per_cm3": 5.05, "volume_Å3_per_atom": 17.35, "magnetic_order": "antiferromagnetic", "kind_of_order_is_decided_in_this_method": true, "net_moment_μB_per_formula_unit": 0.0, "band_gap_with_spin_orbit_eV": 3.32, "dimensions_of_bonding": 3, "is_polar": false, "nearest_neighbours_Å": {"W–O": 1.74, "Cr–O": 1.96, "Rb–O": 3.01}, "neighbours": {"Rb": "12 O (6 at 3.01 and 6 at 3.29 Å)", "Cr": "6 O at 1.96 Å [CrO₆ octahedron]", "W": "4 O (1 at 1.74 and 3 at 1.79 Å) [WO₄ tetrahedron]", "O1": "1 W at 1.74 Å and 3 Rb at 3.29 Å", "O2": "1 W at 1.79 Å, 1 Cr at 1.96 Å (W–O–Cr 162°) and 1 Rb at 3.01 Å"}, "shortest_distances_of_other_pairs_Å": {"Cr–W": 3.7, "Rb–Cr": 3.72, "Rb–W": 3.85}, "lowest_mixture_of_other_formulas": [{"formula": "Rb2W4O13", "space_group": "P1", "share_of_atoms": 0.396, "formation_energy_eV_per_atom": -2.284, "structure_is_by_analogy": true}, {"formula": "Cr2WO6", "space_group": "P4_2/mnm", "share_of_atoms": 0.375, "formation_energy_eV_per_atom": -2.315, "structure_is_from": "the Materials Project"}, {"formula": "Rb2W2O7", "space_group": "P2_1/c", "share_of_atoms": 0.229, "formation_energy_eV_per_atom": -2.314, "structure_is_from": "the Materials Project"}], "energy_above_that_mixture_meV_per_atom": 34}, "notes_on_the_results": {"notes": ["DFT reaches this structure both by itself and after a learned potential has taken the relaxation's first steps. No distortion of lower symmetry was looked for, except any that an order of spins or orbitals brings, so the crystal may be unstable against one.", "Through its 6 O, Cr shares corners with 6 W. Through its 4 O, W shares corners with 3 Cr. That count leaves out Rb.", "Occupations of the d shells' natural orbitals, out of 1 for each spin, with U = 1 eV on Cr and 3 eV on W: Cr, majority 0.97, 0.96 × 2, 0.28, 0.27 and minority 0.23 × 2, 0.09 × 3; W, 0.39, 0.38 × 2, 0.37, 0.36 in both spins."]}, "run_times": {"relaxation_and_ground_state": ["The learned potential PET-OMat, first guess at the structure, which DFT may not use (12 atoms): 12 s on 4 vCPUs (AMD EPYC).", "r²SCAN+U single point, 9 runs: from 5 s (12 atoms, 36 k-points, light settings) to 19 s (24 atoms, 24 k-points, spin-polarised, light settings) on 4 vCPUs (AMD EPYC), summing to 1.7 min.", "r²SCAN+U single point, 2 runs (spin-polarised): 7 s (12 atoms, 288 k-points) and 13 s (24 atoms, 144 k-points) on 16 vCPUs (AMD EPYC).", "r²SCAN+U relaxation, 2 runs (12 atoms, spin-polarised): 21 s (48 k-points, 7 steps) and 21 s (36 k-points, 8 steps) on 4 vCPUs (AMD EPYC).", "r²SCAN+U single point with band energies, 3 runs (24 atoms, spin-polarised): from 27 s (24 k-points, bands at 12 k-points) to 52 s (144 k-points, bands at 75 k-points) on 16 vCPUs, summing to 2.1 min.", "r²SCAN+U+SOC single point with band energies (24 atoms, 24 k-points, bands at 12 k-points): 47 s on 16 vCPUs (Intel Xeon).", "Together these used 62 vCPU-minutes."]}}